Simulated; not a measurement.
{"property": "formation energy and charge levels of a defect in a 2D semiconductor or insulator", "host": "monolayer ZrS₂ (1T)", "formula": "ZrS2", "defect": "P on a site of S", "symbol": "P_S", "series": ["Atoms on a site of S, in monolayer ZrS₂, with what is put in changing", "Monolayers with P on the site of an anion, with the host changing"], "method": "Plane-wave PAW DFT in our DFT code, on a free-standing monolayer that repeats only in its plane, with no symmetry and no vibrations. r²SCAN+rVV10 made 68 rough relaxations in a cell of 36 sites at one k-point, from different sites, remade bonds, random moves and net spins, and from the lowest neutral shapes among 120 relaxations in the learned potential PET-MAD and in another. r²SCAN+rVV10 relaxed the lowest few at each charge in the main cell of 108 sites at Γ, and HSE06, which has no dispersion here, relaxed the lowest few of those, and each charge's shape at the next. r²SCAN+rVV10 also tried HSE06's lowest. rev-vdW-DF2 relaxed only r²SCAN+rVV10's lowest, or failing that HSE06's. Each of these three functionals has its own lattice, which is held. Forces were brought under 0.025 eV/Å. The charges from −2 to +2 were tried. The screened hybrid is a single point on HSE06's structure. It is r²SCAN with a share of exact exchange that follows the sheet's calculated screening, from 9% at short range to 100% at long range. Spin–orbit coupling is only in the values that name it, which are single points with any moment along the normal. Each listed charge's lowest state in the main cell was tested by our DFT code's search for lower electronic states. A charged cell is corrected to a lone defect by our own form of the dielectric-slab correction (after Komsa and others, Phys. Rev. X 4, 031044), with r²SCAN+rVV10's static polarisabilities and the far atoms' potentials.", "lab_check_and_known_error": "This kind missed its lab check for levels, sites and ionisation energies, and passed it for the type of doping. The levels were measured by tunnelling in Mo and W dichalcogenides on substrates, while these sheets are free, and are themselves uncertain by 0.1 to 0.35 eV. With spin–orbit shifts added, HSE06's one-electron levels missed 21 measured depths by 0.30 eV on average (14% of the gap, against a mark of 10%), mostly by being shallower, and ordered 87% of clearly different pairs rightly. Its charge transition levels missed 12 by 0.29 eV (15%), the screened hybrid's by 0.27 (14%), and both ordered only 55% rightly. HSE06 had the measured type of doping in 24 of 26 cases, and the site, shape or spin in 10 of 14, some of them measured on thicker crystals, and two hosts' ionisation energies missed by 3% on average. Before doubtful measurements were set aside those were 25 of 29, 10 of 15 and, for three hosts, 6%. No formation energy was checked against a measurement. In r²SCAN+rVV10, and mostly in Mo and W dichalcogenides, a cell about twice as large moved formation energies and levels by 0.02 eV on average (under 1% of the mean energy or gap), though a shallow carrier's can move by 0.2. In that functional VASP repeated 49 formation energies to 0.02 eV on average (0.7% of their mean size), and 99 levels to under 0.01 eV (0.3% of the gap). In 59 cases from across this kind, a search with three times the starts found an HSE06 state that was over 0.1 eV lower (4% of a typical gap) at 10 of 195 charges, by up to 0.85 eV, though at none in a Mo or W dichalcogenide.", "definitions": "A defect counts as named while its guests stay near their sites and no other atom leaves its own by most of a bond. Other defects of the same atoms, such as swaps, weren't searched in full. Charge transition levels are thermodynamic, between the lowest shapes and spins found at each charge, and include the weakly screened energy of charging a sheet in vacuum. Of the band gaps, only the screened hybrid's and G₀W₀'s have that energy too, so a level just beyond another method's edge (a negative depth) can be inside a free sheet's gap. The screened hybrid's depths can be a few tenths of an eV too large, as its gap is mostly wider than G₀W₀'s and lacks spin–orbit coupling. A substrate or a dielectric would narrow the gap, and make donors and acceptors shallower. A carrier spreads over the cell if its mean weight on the outer half of the atoms is over 60% of that on all. A charge that is only such a carrier isn't counted, and a method that doesn't hold a charge has no value for its levels. A defect that is positive at mid-gap acts as a donor, and one that is negative as an acceptor, while a neutral one may still be a deep trap. There two charges are given where a level lies within 0.1 eV, and a neutral defect's spread carrier counts as given up. The screening length is 2π times the in-plane polarisability. One-electron levels are Kohn–Sham eigenvalues above that method's valence band, aligned by the far atoms with no charge correction. They're among the ten bands on either side of the last filled one, less those that spread over the cell. Without spin or spin–orbit coupling each holds two electrons. HSE06's solid reservoirs have r²SCAN+rVV10's cells, which are scaled to its own minimum unless they hold layers, chains or molecules. In a limit that is rich in one of the host's elements, the monolayer sets the other's, and no further compound is considered. A method in which the monolayer is unstable against its elements has no such limits. Heights count from the bent sheet, and nearest atoms are in Å from the defect's middle, with z along the normal. Moments are Hirshfeld's. A small v is a vacancy.", "notes": ["At the charge -2, r²SCAN+rVV10 didn't hold a further electron at the defect.", "The charge +3 wasn't tried, and may be stable too."], "host_values": {"lattice_constants_Å": {"HSE06": [3.678], "r²SCAN+rVV10": [3.678], "rev-vdW-DF2": [3.664]}, "bonds_in_HSE06_Å": {"Zr–S": [2.56]}, "band_gap_eV": {"HSE06": 2.05, "screened hybrid": 2.86, "r²SCAN+rVV10": 1.54, "rev-vdW-DF2": 1.14, "r²SCAN+rVV10 with spin–orbit coupling": 1.49, "G₀W₀ from r²SCAN, on HSE06's structure": 2.77}, "valence_band_from_the_vacuum_eV": {"HSE06": -7.11, "screened hybrid": -7.51, "r²SCAN+rVV10": -6.8, "rev-vdW-DF2": -6.59, "r²SCAN+rVV10 with spin–orbit coupling": -6.76}, "static_screening_length_in_r²SCAN+rVV10_Å": 122.3, "carriers_trapped_by_the_perfect_sheet": {"about": "In the same cells and methods, the sheet with no defect was searched for a pair of holes or of electrons that traps itself, from joined atoms and broken bonds, and in HSE06 for a single carrier, from a few distortions. A positive depth means that they are lower trapped than in the band, and a negative one that the state is metastable. No barrier to trapping was calculated, and none of this was checked against a measurement.", "states": [{"carriers": "two holes", "structure_in_HSE06": "Of the host's atoms, these have drawn together: S–S from 3.68 to 2.08 Å. Of the host's atoms, these have drawn apart: S–Zr from 2.56 to 3.67 Å (×2). The sheet bends by 0.3 Å across the cell.", "transition": "(+2/0)", "above_the_valence_band_eV": {"HSE06": -0.04, "screened hybrid": 0.24, "r²SCAN+rVV10": -0.44}}]}, "formation_energy_eV_per_formula_unit": {"HSE06": -5.29, "r²SCAN+rVV10": -5.19, "rev-vdW-DF2": -4.7}}, "formation_energy_when_neutral_eV": {"caution": "Some of these results are doubtful; see the notes after them.", "from black P and α-S": {"HSE06": 3.05, "r²SCAN+rVV10": 3.04, "rev-vdW-DF2": 2.84}, "on the two limits": "They are lower bounds, since a guest's own compounds with the host's elements may form first, which can raise them by several eV.", "Zr-rich, with P from black P": {"HSE06": 0.41, "r²SCAN+rVV10": 0.45, "rev-vdW-DF2": 0.49}, "S-rich, with P from black P": {"HSE06": 3.05, "r²SCAN+rVV10": 3.04, "rev-vdW-DF2": 2.84}, "notes_on_the_results": {"caution": ["In rev-vdW-DF2 a carrier spreads over the cell, unlike in HSE06."]}}, "charge_with_the_Fermi_level_at_mid_gap": {"HSE06": "-1", "screened hybrid": "-1", "r²SCAN+rVV10": "-1", "rev-vdW-DF2": "-1"}, "charges_stable_within_the_gap": {"HSE06": [2, 1, -1], "screened hybrid": [2, 1, -1]}, "charge_transition_levels": [{"transition": "(+2/+1)", "from_the_vacuum_eV": {"HSE06": -6.7, "screened hybrid": -6.7, "r²SCAN+rVV10": -6.67, "rev-vdW-DF2": -6.72, "r²SCAN+rVV10 with spin–orbit coupling": -6.67}, "above_the_valence_band_eV": {"HSE06": 0.41, "screened hybrid": 0.81, "r²SCAN+rVV10": 0.13, "rev-vdW-DF2": -0.12, "r²SCAN+rVV10 with spin–orbit coupling": 0.08}, "below_the_conduction_band_eV": {"HSE06": 1.64, "screened hybrid": 2.05, "r²SCAN+rVV10": 1.41, "rev-vdW-DF2": 1.26, "r²SCAN+rVV10 with spin–orbit coupling": 1.41}}, {"transition": "(+1/0)", "caution": "Some of these results are doubtful; see the notes after them.", "from_the_vacuum_eV": {"HSE06": -6.03, "screened hybrid": -6.2, "r²SCAN+rVV10": -6.2, "rev-vdW-DF2": -6.13, "r²SCAN+rVV10 with spin–orbit coupling": -6.2}, "above_the_valence_band_eV": {"HSE06": 1.08, "screened hybrid": 1.3, "r²SCAN+rVV10": 0.6, "rev-vdW-DF2": 0.47, "r²SCAN+rVV10 with spin–orbit coupling": 0.56}, "below_the_conduction_band_eV": {"HSE06": 0.98, "screened hybrid": 1.55, "r²SCAN+rVV10": 0.93, "rev-vdW-DF2": 0.67, "r²SCAN+rVV10 with spin–orbit coupling": 0.93}, "notes_on_the_results": {"caution": ["In rev-vdW-DF2 a carrier spreads over the cell, unlike in HSE06. In HSE06 the charge 0 is never the lowest (negative U)."]}}, {"transition": "(0/-1)", "caution": "Some of these results are doubtful; see the notes after them.", "from_the_vacuum_eV": {"HSE06": -6.35, "screened hybrid": -6.38, "r²SCAN+rVV10": -6.34, "rev-vdW-DF2": -6.33, "r²SCAN+rVV10 with spin–orbit coupling": -6.33}, "above_the_valence_band_eV": {"HSE06": 0.76, "screened hybrid": 1.13, "r²SCAN+rVV10": 0.46, "rev-vdW-DF2": 0.26, "r²SCAN+rVV10 with spin–orbit coupling": 0.42}, "below_the_conduction_band_eV": {"HSE06": 1.29, "screened hybrid": 1.73, "r²SCAN+rVV10": 1.07, "rev-vdW-DF2": 0.88, "r²SCAN+rVV10 with spin–orbit coupling": 1.07}, "notes_on_the_results": {"caution": ["In rev-vdW-DF2 a carrier spreads over the cell, unlike in HSE06. In HSE06 the charge 0 is never the lowest (negative U)."]}}, {"transition": "(+1/-1)", "from_the_vacuum_eV": {"HSE06": -6.19, "screened hybrid": -6.29, "r²SCAN+rVV10": -6.27, "rev-vdW-DF2": -6.23, "r²SCAN+rVV10 with spin–orbit coupling": -6.27}, "above_the_valence_band_eV": {"HSE06": 0.92, "screened hybrid": 1.22, "r²SCAN+rVV10": 0.53, "rev-vdW-DF2": 0.36, "r²SCAN+rVV10 with spin–orbit coupling": 0.49}, "below_the_conduction_band_eV": {"HSE06": 1.14, "screened hybrid": 1.64, "r²SCAN+rVV10": 1.0, "rev-vdW-DF2": 0.77, "r²SCAN+rVV10 with spin–orbit coupling": 1.0}}], "agreement_of_the_methods": "HSE06, r²SCAN+rVV10 and rev-vdW-DF2 agree on the sign of the formation energy from the elements, and span 0.21 eV, or 7% of the largest. HSE06, screened hybrid, r²SCAN+rVV10 and rev-vdW-DF2 agree on its charge at mid-gap. From the vacuum, the 4 functionals' (+2/+1) levels span 0.05 eV, or 2% of HSE06's gap. From the vacuum, the 4 functionals' (+1/0) levels span 0.17 eV, or 8% of HSE06's gap. From the vacuum, the 4 functionals' (0/-1) levels span 0.05 eV, or 2% of HSE06's gap. From the vacuum, the 4 functionals' (+1/-1) levels span 0.10 eV, or 5% of HSE06's gap.", "states": [{"charge": 2, "method": "HSE06", "net_spin_μB": 1, "structure": "One P lies 0.43 Å outwards and 1.27 Å sideways from a site of S, with 1 S at 2.12 Å and 2 Zr at 2.65 and 3.16 Å. From it, that site's other neighbours are 1 Zr at 4.13 Å. The sheet bends by 0.4 Å across the cell.", "largest_moments_μB": ["P 0.57", "Zr 0.07", "S 0.06", "S 0.06", "S 0.05"], "Bader_charges_e": ["P -0.02"], "one_electron_levels_in_the_gap_eV": {"HSE06": ["0.27: up, filled, 46% on S, 40% on P, 14% on Zr", "0.12: down, filled, 47% on S, 36% on P, 17% on Zr", "1.78: down, empty, 35% on P, 33% on S, 32% on Zr"], "r²SCAN+rVV10 with spin–orbit coupling": ["0.07: filled", "0.20: filled", "1.21: empty"]}, "charge_correction_eV": 1.77, "nearest_atoms": ["P 0.63 -0.05 1.56", "S 2.71 -0.04 1.17", "Zr 1.28 1.16 -0.71", "Zr -0.56 -2.25 -0.36", "Zr -2.72 1.26 -0.47", "S 1.24 -3.14 1.16", "S 1.18 3.09 1.02", "S -2.33 -3.04 1.27", "S -4.17 0.13 1.25", "S -2.41 3.13 1.16", "S 1.21 -1.12 -1.83", "S -2.41 -0.99 -1.56", "Zr 3.06 -2.21 -0.40", "S -0.73 2.16 -1.78"], "next_states_found": [{"higher_by_eV": {"HSE06": 0.22}, "net_spin_μB": 1, "structure": "One P lies 0.60 Å inwards and 0.58 Å sideways from a site of S, with 1 S at 2.19 Å and 3 Zr at 2.58 (×2) and 3.07 Å. The sheet bends by 0.2 Å across the cell."}]}, {"charge": 1, "method": "HSE06", "net_spin_μB": 0, "structure": "One S lies 0.25 Å outwards and 1.19 Å sideways from a site of S, with 1 P at 2.12 Å and 2 Zr at 2.55 and 2.79 Å. From it, that site's other neighbours are 1 Zr at 4.00 Å. One P lies 0.41 Å sideways from a site of S, with 1 S at 2.12 Å and 3 Zr at 2.67 and 2.71 (×2) Å. Those two sites are 3.68 Å apart, in one plane of atoms. The sheet bends by 0.3 Å across the cell.", "Bader_charges_e": ["S -0.87", "P -0.55"], "one_electron_levels_in_the_gap_eV": {"HSE06": ["0.17: filled, 48% on S, 35% on P, 16% on Zr"], "r²SCAN+rVV10 with spin–orbit coupling": ["0.13 (×2): filled"]}, "charge_correction_eV": 0.45, "nearest_atoms": ["S 0.31 -0.04 1.45", "P -1.80 -0.06 1.25", "Zr -3.92 1.15 0.08", "Zr -0.42 1.21 -0.65", "Zr 1.34 -2.11 -0.11", "Zr -2.23 -2.13 -0.44", "Zr 3.58 1.33 -0.39", "S -0.51 -3.18 1.20", "S -0.31 3.22 1.04", "S -0.30 -1.09 -1.80", "S 3.23 -0.94 -1.40", "S 3.19 -3.01 1.40", "S 5.05 0.22 1.34", "S -5.74 0.03 1.48", "S -3.87 3.30 1.42", "S 3.28 3.24 1.19", "S -4.09 -0.89 -1.51", "S -3.93 -3.13 1.21", "S -2.40 2.26 -1.67", "S 1.61 2.21 -1.74"], "next_states_found": [{"higher_by_eV": {"HSE06": 0.07}, "net_spin_μB": 0, "structure": "One P lies 0.44 Å inwards and 0.40 Å sideways from a site of S, with 1 S at 2.27 Å and 3 Zr at 2.55 (×2) and 2.79 Å. The sheet bends by 0.2 Å across the cell."}, {"higher_by_eV": {"HSE06": 0.74}, "net_spin_μB": 2, "structure": "One P lies 0.11 Å sideways from a site of S, with 3 Zr at 2.66, 2.75 and 2.80 Å. The sheet bends by 0.2 Å across the cell."}]}, {"charge": 0, "method": "HSE06", "net_spin_μB": 1, "structure": "One P lies on a site of S, with 3 Zr at 2.60 Å.", "largest_moments_μB": ["P 0.61", "S 0.06", "S 0.06", "S 0.06"], "Bader_charges_e": ["P -0.95"], "one_electron_levels_in_the_gap_eV": {"HSE06": ["0.17 (×2): down, filled, 69% on S, 20% on P, 11% on Zr", "1.18: down, empty, 44% on P, 34% on S, 22% on Zr"], "r²SCAN+rVV10 with spin–orbit coupling": ["0.07: filled", "0.13: filled", "0.60: empty"]}, "nearest_atoms": ["P 0.00 0.00 1.39", "Zr 0.00 -2.17 -0.04", "Zr -1.88 1.09 -0.04", "Zr 1.87 1.08 -0.05", "S -1.83 -1.06 -1.43", "S 1.83 -1.06 -1.45", "S 0.00 2.12 -1.45", "S 3.68 0.00 1.41", "S 1.84 3.19 1.41", "S -1.84 3.19 1.42", "S 1.85 -3.19 1.42", "S -1.84 -3.19 1.42", "S -3.69 0.00 1.42"], "next_states_found": [{"higher_by_eV": {"HSE06": 0.76}, "net_spin_μB": 1, "structure": "One S lies 0.27 Å outwards and 1.20 Å sideways from a site of S, with 1 P at 2.13 Å and 2 Zr at 2.54 and 2.80 Å. From it, that site's other neighbours are 1 Zr at 4.02 Å. One P lies 0.40 Å sideways from a site of S, with 1 S at 2.13 Å and 3 Zr at 2.67 and 2.71 (×2) Å. Those two sites are 3.67 Å apart, in one plane of atoms. The sheet bends by 0.3 Å across the cell."}]}, {"charge": -1, "method": "HSE06", "net_spin_μB": 0, "structure": "One P lies 0.11 Å outwards from a site of S, with 3 Zr at 2.52 Å.", "Bader_charges_e": ["P -1.24"], "one_electron_levels_in_the_gap_eV": {"HSE06": ["0.08: filled, 47% on S, 37% on P, 16% on Zr"], "r²SCAN+rVV10 with spin–orbit coupling": ["0.00 (×2): filled", "0.04 (×2): filled"]}, "charge_correction_eV": 0.44, "nearest_atoms": ["P 0.00 0.00 1.62", "Zr 0.00 -2.05 0.16", "Zr 1.78 1.03 0.16", "Zr -1.78 1.03 0.16", "S 0.00 2.12 -1.33", "S 1.84 -1.06 -1.34", "S -1.84 -1.06 -1.34", "S 1.87 -3.23 1.50", "S 3.73 -0.01 1.51", "S -1.87 -3.23 1.50", "S -3.73 -0.01 1.51", "S -1.86 3.24 1.51", "S 1.86 3.24 1.51"]}], "lowest_neutral_shapes_of_the_search": [{"method": "r²SCAN+rVV10, roughly, in the small cell", "above_the_lowest_eV": 0.0, "net_spin_μB": 1, "structure": "One P lies on a site of S, with 3 Zr at 2.60 Å."}, {"method": "r²SCAN+rVV10, roughly, in the small cell", "above_the_lowest_eV": 1.07, "net_spin_μB": 1, "structure": "One P lies 0.48 Å inwards and 0.40 Å sideways from a site of S, with 1 S at 2.28 Å and 3 Zr at 2.54 (×2) and 2.77 Å."}], "run_times": ["r²SCAN+rVV10 single point in our DFT code (36 atoms): 11 s on 4 vCPUs (AMD EPYC).", "r²SCAN+rVV10 rough relaxations of the search, up to eight in turn, in our DFT code, 15 runs (36 atoms): 47 to 1,389 s each on 4 vCPUs (AMD EPYC, Intel Xeon).", "relaxations with a learned potential, and not DFT (36 atoms): 9 s on one shared H100.", "relaxations with the learned potential PET-MAD, and not DFT (36 atoms): 56 s on 16 vCPUs (AMD EPYC).", "r²SCAN+rVV10 single point in our DFT code, 6 runs (108 atoms): 29 to 121 s each on 16 vCPUs (AMD EPYC, Intel Xeon).", "r²SCAN+rVV10 relaxation in our DFT code, 9 runs (108 atoms): 88 to 474 s each on 16 vCPUs (AMD EPYC, Intel Xeon).", "HSE06 single point in our DFT code (108 atoms): 15 s on one H200.", "HSE06 relaxation in our DFT code, 5 runs (108 atoms): 128 to 1,091 s each on 16 vCPUs (AMD EPYC, Intel Xeon).", "HSE06 relaxation in our DFT code, 6 runs (108 atoms): 11 to 22 s each on one H200.", "HSE06 search for a lower electronic state in our DFT code, 2 runs (108 atoms): 433 to 1,154 s each on 32 vCPUs (Intel Xeon).", "r²SCAN+rVV10 search for a lower electronic state in our DFT code, 4 runs (108 atoms): 179 to 325 s each on 16 vCPUs (AMD EPYC, Intel Xeon).", "screened hybrid single point in our DFT code (108 atoms): 24 s on one H100.", "screened hybrid single point with a search for a lower electronic state in our DFT code, 2 runs (108 atoms): 1,624 to 2,021 s each on 32 vCPUs (Intel Xeon).", "rev-vdW-DF2 single point in our DFT code (108 atoms): 21 s on 16 vCPUs (AMD EPYC).", "rev-vdW-DF2 relaxation with a search for a lower electronic state in our DFT code, 4 runs (108 atoms): 49 to 617 s each on 16 vCPUs (AMD EPYC, Intel Xeon).", "r²SCAN+rVV10 spin–orbit single point in our DFT code (108 atoms): 16 s on one H200.", "r²SCAN+rVV10 spin–orbit single point with a search for a lower electronic state in our DFT code, 2 runs (108 atoms): 523 to 619 s each on 32 vCPUs (Intel Xeon).", "HSE06 search for a lower electronic state in our DFT code, 3 runs (108 atoms): 30 to 36 s each on one H200.", "screened hybrid single point with a search for a lower electronic state in our DFT code, 2 runs (108 atoms): 36 to 80 s each on one H200.", "r²SCAN+rVV10 spin–orbit single point with a search for a lower electronic state in our DFT code, 2 runs (108 atoms): 20 to 23 s each on one H200."]}